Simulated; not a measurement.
{"material": "amorphous Bi₆₀La₂₅Nb₁₅ oxide", "family": "optical oxide films and glasses", "design": {"base": "Bi", "second": "Nb", "second_percent": 15, "third": "La", "third_percent": 25, "fourth": null, "fourth_percent": 0}, "nominal_atomic_percent": {"Bi": 22.64, "La": 9.43, "Nb": 5.66, "O": 62.26}, "method": "One cell of this glass, which learned potentials quenched from the melt and DFT then relaxed. One cell's values scatter about the glass's. Springs kept the hot anions from pairing. So fast a quench leaves more disorder than a real glass has, and the composition may really crystallise or unmix. VASP then calculated the cells in r²SCAN+rVV10 at one k-point, without spin. A cell counts as relaxed if no force is over 0.15 eV/Å. A learned potential proposes how the ions follow a strain or a field, and directions in which it slides are pinned. That can leave one cell's modulus a fifth too high. The moduli are Voigt's averages, an upper bound. Neighbours are counted within 1.32 times the cation's usual distance to its three nearest anions, and their means are over the cations. The mean bond length averages each kind of bond's median. The formation energy is from the elements' crystals and molecules, whose runs had their own cutoff and k-meshes, with no correction. The electrons' responses are plain r²SCAN's. The spectrum is of independent electrons on a finer mesh, with the empty bands raised by HSE06's shift. Tauc's line is fitted where α is 30,000 to 200,000 per cm, and no gap is given where it ends well below the cells' lowest transitions. The index is at 633 nm, from ε∞ in a finite field, with that spectrum's dispersion.", "check_against_measurements": {"summary": "Against measurements on dense films and bulk glasses of oxides and oxynitrides, this method's mean error, and its root-mean-square error in a change, were: density 1% low and 5% (45 cases); Young's modulus 18% low and 21% (29 cases); index 1% high and 3% (34 cases); dielectric constant κ 3% low and 37% (76 cases); Tauc gap 13% low and 23% (31 cases, and 1 with no value). Over amorphous materials of all sorts, they were 1% high and 2% for 50 bond lengths, and 1% high and 13% for 53 coordination numbers. No formation energy or thermal conductivity was compared.", "properties": {"density": {"bar": "met", "least_change_taken_as_resolved": "12%"}, "Young's modulus": {"bar": "missed, with an error in a change of 21% (23% among films), against a bar of 11% and 64% for predicting no change", "least_change_taken_as_resolved": "26%"}, "refractive index": {"bar": "missed, with an error in a change of 4.1% among films, against a bar of 3.5% and 19% for predicting no change", "least_change_taken_as_resolved": "7%"}, "dielectric constant κ": {"bar": "missed, with an error in a change of 37% (45% among films), against a bar of 15% and 90% for predicting no change", "least_change_taken_as_resolved": "57%"}, "Tauc gap": {"bar": "missed, with an error in a change of 23%, against a bar of 9% and 39% for predicting no change", "least_change_taken_as_resolved": "26%"}, "mean bond length": {"bar": "missed, with an error in a change of 2.7% among films, against a bar of 2% and 22% for predicting no change", "least_change_taken_as_resolved": "4%"}, "mean coordination number": {"bar": "missed, with an error in a change of 13% (15% among films), against a bar of 10% and 69% for predicting no change", "least_change_taken_as_resolved": "17%"}}}, "atoms_in_the_cell": {"Bi": 23, "La": 10, "Nb": 5, "O": 62}, "density_g_per_cm3": 7.33, "youngs_modulus_gpa": 53.743, "mean_coordination": 5.237, "mean_bond_length_angstrom": 2.276, "formation_energy_ev_per_atom": -2.197, "bulk_modulus_gpa": 47.525, "shear_modulus_gpa": 20.489, "failures": [], "structure_from_the_learned_potential": {"cubic_cell_side_angstrom": 12.14, "positions_angstrom": {"Bi": [[6.804, 3.622, 10.054], [2.565, 1.887, 4.751], [1.159, 7.794, 1.145], [9.823, 6.088, 11.729], [7.982, 10.85, 3.629], [9.988, 7.693, 2.749], [8.08, 3.883, 5.665], [1.762, 11.416, 7.377], [5.397, 9.391, 7.476], [6.017, 0.805, 5.981], [0.008, 11.574, 11.004], [6.613, 6.802, 3.696], [5.593, 0.271, 0.997], [8.558, 8.278, 6.505], [3.025, 9.02, 10.653], [0.378, 2.416, 8.286], [4.629, 5.509, 0.421], [2.103, 11.812, 1.961], [11.135, 2.012, 5.131], [5.426, 3.157, 3.141], [6.031, 11.482, 9.747], [5.327, 5.533, 7.253], [0.279, 9.502, 4.8]], "La": [[4.364, 9.825, 4.116], [2.946, 5.865, 4.285], [12.06, 4.564, 2.522], [2.885, 2.394, 11.947], [8.872, 2.23, 1.891], [11.178, 8.519, 8.879], [10.135, 11.988, 7.664], [1.752, 5.473, 9.689], [7.006, 7.431, 10.143], [11.781, 5.706, 6.11]], "Nb": [[11.141, 3.186, 11.633], [3.786, 2.624, 8.49], [2.174, 7.886, 7.186], [5.78, 8.867, 0.939], [9.043, 1.157, 10.624]], "O": [[1.877, 2.865, 9.696], [0.882, 9.486, 7.438], [4.321, 10.214, 9.205], [10.202, 7.186, 6.934], [0.271, 9.565, 10.653], [4.505, 8.15, 2.086], [6.981, 9.671, 9.221], [8.772, 3.226, 10.851], [5.215, 5.258, 3.226], [2.058, 10.143, 3.953], [9.422, 0.986, 5.671], [5.154, 7.621, 4.867], [3.937, 4.522, 8.655], [0.417, 4.429, 7.929], [8.946, 8.785, 4.481], [7.1, 5.082, 8.589], [7.619, 0.806, 11.743], [3.822, 3.53, 4.641], [4.121, 11.168, 2.113], [9.726, 9.851, 7.389], [5.951, 10.595, 0.003], [0.642, 7.007, 8.054], [2.343, 0.077, 12.049], [5.638, 11.773, 7.608], [4.132, 0.449, 5.074], [0.606, 3.106, 0.375], [7.698, 3.543, 3.592], [4.344, 1.734, 10.016], [10.844, 6.161, 3.783], [0.116, 11.987, 6.202], [1.057, 4.454, 4.509], [7.089, 0.449, 2.468], [3.108, 6.306, 6.646], [4.901, 8.163, 11.4], [1.777, 6.106, 2.216], [11.047, 2.16, 9.979], [6.618, 9.653, 2.605], [11.386, 6.821, 0.928], [1.244, 7.607, 5.328], [3.244, 4.615, 11.345], [4.912, 3.427, 1.063], [10.271, 1.501, 0.164], [2.957, 7.796, 8.962], [5.606, 7.325, 8.255], [10.151, 3.915, 5.637], [6.517, 10.904, 5.085], [10.78, 2.308, 3.109], [2.495, 1.907, 7.263], [10.056, 11.679, 10.223], [11.358, 4.962, 10.79], [6.362, 5.303, 11.29], [0.423, 11.983, 8.967], [7.173, 7.766, 0.551], [3.37, 9.279, 6.491], [5.272, 2.51, 7.389], [9.475, 7.457, 10.158], [1.941, 7.169, 11.427], [2.759, 1.625, 2.49], [10.176, 4.033, 0.972], [7.565, 5.939, 5.443], [11.645, 8.929, 2.859], [8.319, 1.087, 8.908]]}}, "structure_relaxed_by_dft": {"cubic_cell_side_angstrom": 12.013, "positions_angstrom": {"Bi": [[7.011, 3.378, 9.631], [2.342, 2.324, 4.914], [0.975, 7.86, 1.066], [9.602, 6.029, 11.492], [7.952, 10.912, 3.628], [9.702, 7.604, 2.757], [8.032, 3.758, 6.055], [1.84, 11.421, 7.319], [5.374, 9.437, 7.36], [5.751, 0.897, 5.745], [0.259, 11.508, 11.012], [6.627, 6.095, 3.563], [5.56, 0.228, 0.963], [8.42, 8.046, 6.424], [3.049, 8.933, 10.598], [0.365, 2.35, 8.262], [5.107, 5.277, 0.285], [2.197, 11.995, 2.393], [10.753, 1.756, 4.814], [5.115, 2.99, 3.037], [5.863, 11.561, 9.625], [5.077, 5.608, 6.844], [0.301, 9.387, 4.673]], "La": [[4.402, 9.548, 3.997], [2.867, 5.903, 4.063], [11.778, 4.566, 2.47], [2.856, 2.386, 11.862], [8.322, 2.561, 1.598], [11.076, 8.546, 8.807], [9.668, 11.85, 7.516], [1.799, 5.429, 9.646], [6.941, 7.555, 9.978], [11.628, 5.565, 6.14]], "Nb": [[10.962, 3.128, 11.507], [3.746, 2.687, 8.481], [2.132, 7.871, 7.141], [5.805, 8.695, 0.962], [9.062, 0.847, 10.701]], "O": [[1.899, 2.91, 9.694], [0.916, 9.464, 7.38], [4.173, 10.25, 9.002], [10.133, 7.074, 6.942], [0.533, 9.501, 10.55], [4.496, 8.01, 2.123], [6.872, 9.748, 9.052], [8.656, 2.95, 10.947], [4.726, 5.072, 2.705], [2.059, 9.834, 3.607], [9.03, 0.63, 5.334], [5.115, 6.894, 4.882], [3.908, 4.543, 8.616], [0.613, 4.373, 7.801], [8.863, 8.75, 4.467], [7.923, 4.451, 8.055], [7.598, 0.378, 11.739], [3.859, 3.742, 4.897], [4.158, 11.252, 2.368], [9.583, 9.706, 7.299], [5.606, 10.355, 11.956], [0.644, 6.967, 8.033], [2.228, 12.011, 0.268], [5.716, 11.735, 7.464], [3.785, 0.551, 5.097], [0.542, 3.061, 0.425], [7.132, 3.957, 3.395], [4.328, 1.731, 9.977], [10.57, 6.047, 3.82], [11.932, 0.091, 6.626], [1.035, 4.28, 4.441], [6.977, 0.631, 2.525], [3.029, 6.24, 6.532], [4.918, 7.909, 11.284], [1.507, 6.184, 2.212], [10.921, 1.946, 9.986], [6.584, 9.682, 2.449], [11.095, 6.827, 0.838], [1.127, 7.509, 5.287], [3.361, 4.561, 11.446], [5.594, 3.137, 0.832], [10.097, 1.418, 0.319], [3.037, 7.758, 8.823], [5.74, 7.232, 7.999], [10.175, 3.433, 6.068], [6.346, 10.814, 4.969], [10.054, 2.682, 3.11], [2.425, 1.999, 7.209], [10.072, 11.377, 10.023], [11.161, 4.819, 10.554], [6.698, 5.241, 10.666], [1.214, 0.104, 9.238], [7.249, 7.632, 0.535], [3.337, 9.153, 6.25], [5.219, 2.494, 7.353], [9.363, 7.551, 10.014], [1.866, 7.124, 11.273], [2.916, 2.106, 2.414], [10.002, 4.104, 0.891], [7.687, 5.795, 5.486], [11.4, 8.835, 2.819], [8.173, 1.071, 9.008]]}}, "run_times": ["melt and quench on the learned potential PET-MAD-S 1.6 (with VASP's single points, to correct its pressure), 6 runs (100 to 101 atoms): 8,491 to 12,543 s each on 4 vCPUs (AMD EPYC).", "r²SCAN+rVV10 relaxation in VASP, 6 runs (100 to 101 atoms): 904 to 7,524 s each on 16 vCPUs (AMD EPYC).", "r²SCAN response to a field in VASP, with no result: 10,366 s on 16 vCPUs (AMD EPYC).", "r²SCAN+rVV10 elastic constants in VASP, 6 runs (100 to 101 atoms): 1,326 to 3,163 s each on 16 vCPUs (AMD EPYC).", "HSE06 levels in VASP, 4 runs (100 to 101 atoms): 347 to 455 s each on 16 vCPUs (AMD EPYC, Intel Xeon).", "r²SCAN optical spectrum in VASP, 4 runs (100 to 101 atoms): 1,010 to 1,604 s each on 16 vCPUs (AMD EPYC).", "r²SCAN response to a field in VASP, 3 runs (100 to 101 atoms): 3,308 to 4,959 s each on 16 vCPUs (AMD EPYC).", "r²SCAN response to a field in VASP (again, by damped steps, as the Born charges had missed their sum rule), 3 runs (100 to 101 atoms): 2,358 to 4,438 s each on 16 vCPUs (AMD EPYC, Intel Xeon).", "r²SCAN+rVV10 force constants in VASP, 3 runs (100 to 101 atoms): 829 to 1,849 s each on 16 vCPUs (AMD EPYC)."]}